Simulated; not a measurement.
{"formula": "Cs2KHTe", "space_group": "P4/mmm", "property": "spin–orbit splittings at the band edges", "method": {"name": "r²SCAN with spin–orbit coupling", "program": "dft", "known_error": "In our tests on 11 semiconductors with no atom heavier than tellurium, r²SCAN's split-off energies were typically 5% under the measured ones (in Carrier and Wei, arXiv:cond-mat/0403409), while its gaps are usually too narrow, and its spin splittings have had only one test against measurement (Sakano et al., arXiv:1205.3005)."}, "notes": ["The bands, and so the gap, were made self-consistent with spin–orbit coupling, with no atom moved.", "The crystal has an inversion, which with time reversal keeps every level twofold, so no band's spins are split.", "The remaining notes are on the crystal's structure and ground state.", "The gap in r²SCAN+rVV10 is typically 20 to 30% too narrow, by our tests.", "With spin–orbit coupling a gap in r²SCAN+rVV10 is usually too narrow, so it needn't be nearer the real one than the gap without."], "structure": {"cell": {"a": 5.789, "c": 5.509}, "sites": [["Cs", "2e", 0, 0.5, 0.5], ["K", "1a", 0, 0, 0], ["H", "1b", 0, 0, 0.5], ["Te", "1c", 0.5, 0.5, 0]], "relaxed_in": "r²SCAN+rVV10", "starting_structure": "a calculated one from the Alexandria database"}, "values": {"r²SCAN_gap_without_the_coupling_eV": 2.03, "r²SCAN_gap_with_the_coupling_eV": 1.87, "valence_top_at": "Γ", "conduction_bottom_at": "A", "valence_split_off_energy_eV": 0.67, "valence_spin_splitting_meV": 0, "valence_spin_splitting_coefficient_α_eV_Å": 0, "conduction_spin_splitting_meV": 0, "conduction_spin_splitting_coefficient_α_eV_Å": 0}, "ground_state": {"method": "r²SCAN+rVV10", "program": "dft", "energy_above_hull_meV_per_atom": 45, "magnetic_order": "none"}, "notes_on_the_results": {"notes": ["Without the coupling, the valence edge at Γ has three levels within 230 meV. With it, the second pair of levels there lies 204 meV lower than the first, and the third 799 meV lower. That fits one threefold level which the crystal field has split, with a split-off energy of 673 meV, though the levels' orbitals weren't examined.", "Without the coupling, the conduction edge isn't a threefold level that lies clear of the other bands, so it gets no split-off energy."]}, "run_times": {"this_property": ["r²SCAN single point, 2 runs (5 atoms): 5 s (48 k-points) and 9 s (200 k-points) on 4 vCPUs (Intel Xeon).", "r²SCAN single point with band energies, 2 runs (5 atoms, 48 k-points): 8 s (bands at 6 k-points) and 9 s (bands at 43 k-points) on 4 vCPUs (Intel Xeon).", "r²SCAN+SOC single point with band energies (5 atoms, 48 k-points, with a search for the band edges over many further k-points): 7 s on 16 vCPUs (Intel Xeon).", "Together these used 3.9 vCPU-minutes."]}}